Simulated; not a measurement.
{"formula": "Sm3OSF5", "space_group": "Pm", "property": "effective masses", "method": {"name": "r²SCAN without spin–orbit coupling or phonons, as the bare bands' conductivity masses, averaged over each edge's carriers at 300 K", "program": "Our DFT code and BoltzTraP2 26.3.1"}, "notes": ["A carrier's mass is the harmonic mean over directions.", "The distance to the next band is the least at one k-point, among the states within 0.1 eV of the edge.", "Real 4f levels, which are left out, can lie within the gap, and then take the place of a band edge.", "The remaining notes are on the crystal's structure and ground state.", "Sm is calculated as trivalent, with its 4f electrons held in the core, so their moment and levels are left out. Its PAW file is pslibrary's, regenerated with an added f projector that was set by agreement with VASP.", "Sm's empty 4f level may really lie below the conduction band, and narrow the gap.", "The gap in r²SCAN is usually too narrow, unless a real 4f level lies inside it."], "caution": "Some of these results are doubtful; see the notes after them.", "structure": {"cell": {"a": 9.522, "b": 3.759, "c": 9.571, "beta": 119.61}, "sites": [["Sm", "1a", 0, 0, 0], ["Sm", "1a", 0.1679, 0, 0.6871], ["Sm", "1a", 0.4539, 0, 0.1413], ["Sm", "1b", 0.2737, 0.5, 0.3771], ["Sm", "1b", 0.574, 0.5, 0.8697], ["Sm", "1b", 0.7475, 0.5, 0.5589], ["O", "1a", 0.2526, 0, 0.2209], ["O", "1a", 0.4335, 0, 0.8858], ["S", "1a", 0.5406, 0, 0.6056], ["S", "1b", 0.196, 0.5, 0.9344], ["F", "1a", 0.1442, 0, 0.4343], ["F", "1a", 0.7115, 0, 0.3935], ["F", "1a", 0.7561, 0, 0.9991], ["F", "1a", 0.9166, 0, 0.7066], ["F", "1b", 0.0136, 0.5, 0.1536], ["F", "1b", 0.2996, 0.5, 0.6466], ["F", "1b", 0.4925, 0.5, 0.3205], ["F", "1b", 0.5977, 0.5, 0.1244], ["F", "1b", 0.8242, 0.5, 0.8407], ["F", "1b", 0.9911, 0.5, 0.5575]], "relaxed_in": "r²SCAN", "starting_structure": "a calculated one from the Materials Project"}, "values": {"electron_mass_mₑ": 0.68, "electron_masses_by_direction_mₑ": {"along b": 0.37, "along a": 1.1, "normal to the ab plane": 1.2}, "electron_density_of_states_mass_mₑ": 0.76, "effective_density_of_conduction_states_at_300_K_per_cm3": 1.7e+19, "conduction_bottom_at": "Γ", "distance_to_the_next_conduction_band_eV": 0.81, "hole_mass_mₑ": 3.4, "hole_masses_by_direction_mₑ": {"along b": 1.4, "at 5° from c": 7.2, "at 5° from the normal to the bc plane": 27}, "hole_density_of_states_mass_mₑ": 5.5, "effective_density_of_valence_states_at_300_K_per_cm3": 3.3e+20, "valence_top_at": "Γ", "distance_to_the_next_valence_band_eV": 0.0}, "ground_state": {"method": "r²SCAN", "program": "our DFT code", "energy_above_hull_meV_per_atom": 0, "magnetic_order_without_4f_moments": "none"}, "notes_on_the_results": {"on_the_method": {"known_error": "We have no test on bands as narrow as its holes', whose masses depend strongly on the functional, and whose real carriers often hop as small polarons."}}, "run_times": {"this_property": ["Our DFT code, r²SCAN single point with band energies, 5 runs (20 atoms, 32 k-points): from 14 s (bands at 56 k-points) to 77 s (bands at 320 k-points) on 16 vCPUs (Intel Xeon), summing to 3.5 min.", "BoltzTraP2, band interpolation and Boltzmann transport (20 atoms, 5 bands, 462 irreducible k-points): 5 s on 4 vCPUs (AMD EPYC).", "Together these used 56 vCPU-minutes."]}}